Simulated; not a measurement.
{"formula": "Pd2Pt", "space_group": "P-3m1", "property": "magnetic ordering temperature, exchange couplings and magnons", "method": {"name": "r²SCAN linear response, with a classical Monte Carlo", "program": "The DFT code and UppASD 6.0.2"}, "notes": ["The spins are turned slightly, with all the electrons free to relax, and the energy is mapped on E = −Σ J e·e over pairs of unit vectors, so a positive J favours parallel spins.", "The Curie–Weiss temperature is much rougher than an ordering temperature, and can have the wrong sign where couplings compete.", "A coupling's neighbours are the number of such pairs that an atom of its first site has, on average.", "The values leave out spin–orbit coupling."], "caution": "Some of these results are doubtful; see the notes after them.", "values": {"curie_temperature_K": 273, "mean_field_temperature_K": 347, "curie_weiss_temperature_K": 345, "model_keeps_the_order": true, "magnon_bandwidth_meV": 701, "spin_wave_stiffness_meV_Å2": 548, "exchange_stiffness_pJ_per_m": 5.2, "mean_spins_with_what_they_induce_μB": {"Pd": 0.38, "Pt": 0.31}, "chief_couplings": [{"pair": "Pd–Pd", "distance_Å": 2.76, "neighbours": 9, "J_meV": 7.8}, {"pair": "Pd–Pd", "distance_Å": 3.91, "neighbours": 3, "J_meV": 0.7}, {"pair": "Pd–Pd", "distance_Å": 4.79, "neighbours": 12, "J_meV": -0.9}, {"pair": "Pd–Pd", "distance_Å": 5.53, "neighbours": 6, "J_meV": 2.3}, {"pair": "Pd–Pd", "distance_Å": 5.58, "neighbours": 3, "J_meV": 2.6}, {"pair": "Pt–Pt", "distance_Å": 2.77, "neighbours": 6, "J_meV": 5.0}, {"pair": "Pd–Pt", "distance_Å": 2.79, "neighbours": 3, "J_meV": 6.3}, {"pair": "Pd–Pt", "distance_Å": 3.93, "neighbours": 3, "J_meV": 0.6}, {"pair": "Pd–Pt", "distance_Å": 5.55, "neighbours": 3, "J_meV": 1.4}]}, "structure": {"cell": {"a": 2.765, "c": 6.821}, "sites": [["Pd", "2d", "1/3", "2/3", 0.335], ["Pt", "1a", 0, 0, 0]], "relaxed_in": "r²SCAN", "starting_structure": "a calculated one from the Alexandria database"}, "ground_state": {"method": "r²SCAN", "program": "dft", "energy_above_hull_meV_per_atom": 9, "magnetic_order": "ferromagnetic"}, "notes_on_the_results": {"notes": ["In this calculation it is a metal.", "All of one atom's couplings add up to: Pd +96.1, Pt +70.8 meV. The model fades them out between 12 and 24 Å, and each sum is of the faded ones, though the chief couplings are given whole.", "In the model this order is stable against every small turn, so no spiral, canting or other order lies lower.", "Moments this small change their size as they turn, which the model leaves out, so the temperatures may be wrong by a factor of two or more. Couplings that oppose this order cancel 33% of those that favour it. The Monte Carlo's figure is sensitive to errors in that share.", "The magnons are from linear spin-wave theory without anisotropy. Their stiffness is the geometric mean of three principal values that run from 480 to 730 meV Å². The higher magnons would be broadened by the electrons' spin flips. The model holds these small moments at a fixed size, so its magnons may be far off.", "The response is on a k-mesh of 1,944 points, with a smearing of 0.1 eV.", "A metal's distant couplings converge slowly. In our test on 142 metals of up to 16 atoms, by the force theorem, a k-mesh 1.5 times as fine, with the couplings faded out by 36 Å, changed the mean-field temperature by a median 1%. It changed those stiffnesses and magnon speeds that we would give as values by a median 3%, and one in ten by over 14%, and it reversed the order's stability against small turns in 9 of the metals.", "The remaining notes are on the crystal's structure and ground state.", "DFT often gives a metal weak moments that the real one lacks, so this one's may not be real.", "Spin–orbit coupling takes the ground state's largest spin moment from 0.41 to 0.25 μB."]}, "run_times": {"this_property": ["r²SCAN single point (3 atoms, 400 k-points, spin-polarised, light settings): 5 s on 4 vCPUs (AMD EPYC).", "r²SCAN single point with exchange couplings (3 atoms, 1,944 k-points, spin-polarised): 4.8 min on 4 vCPUs (Intel Xeon).", "UppASD, classical Heisenberg Monte Carlo temperature scan with the model's ground state and spin waves (3 spins and 5,805 couplings per cell, supercells of some thousands of spins): 13 min on 4 vCPUs (AMD EPYC).", "Together these used 72 vCPU-minutes."]}}